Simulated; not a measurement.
{"formula": "SrCaGa", "space_group": "I4mm", "property": "Bader charges", "method": {"name": "r²SCAN, with Bader's analysis of the density", "program": "our DFT code", "known_error": "In our tests on over 100 crystals, our DFT code's and VASP's mean charges of an element differed by 0.01 e in the median, and by about 0.3 e at most, in perchlorates, where our DFT code's match a calculation with all the electrons."}, "notes": ["A Bader charge is not an oxidation state: in a salt it's usually smaller, and in an alloy it also counts how the atoms share the space.", "Our own script averages the atoms' charges, and gives any maximum of the density on a bond between two like atoms of a non-metal or metalloid to those atoms.", "Electrons between the atoms, as in an electride, count as an atom's unless the density has a maximum there."], "structure": {"cell": {"a": 3.822, "c": 13.815}, "sites": [["Sr", "2a", 0, 0, 0], ["Ca", "2a", 0, 0, 0.2609], ["Ga", "2a", 0, 0, 0.6419]], "relaxed_in": "r²SCAN", "starting_structure": "a calculated one from the Alexandria database"}, "values": {"mean_charges_e": {"Sr": 1.11, "Ca": 1.09, "Ga": -2.19}, "mean_basin_volumes_Å3": {"Sr": 26.2, "Ca": 22.2, "Ga": 52.5}}, "ground_state": {"method": "r²SCAN", "program": "our DFT code", "energy_above_hull_meV_per_atom": 57, "magnetic_order": "none"}, "notes_on_the_results": {"notes": ["The remaining notes are on the crystal's structure and ground state.", "Another structure of this formula, one from Alexandria in space group Pnma, lies 35 meV per atom below the crystal."]}, "run_times": {"this_property": ["Our DFT code, r²SCAN single point with Bader charges (3 atoms, 2,352 k-points): 23 s on 4 vCPUs (Intel Xeon)."]}}